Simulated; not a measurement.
{"formula": "BaMgGa2Al", "space_group": "I-4m2", "property": "optical response and colour of a metal", "method": {"name": "r²SCAN", "program": "dft", "known_error": "In our tests on 21 metals, its reflectance near 633 nm missed the measured one by 4 percentage points in the median, but by 19 to 28 in copper, TiN and AuAl₂, and in an earlier test by 38 in VN."}, "notes": ["The spectrum is that of independent particles, without local fields or spin–orbit coupling. The free electrons' damping isn't calculated, but taken as 0.1 eV. The transitions between bands are smeared by 0.1 eV, and their lifetimes, which would smooth peaks and dips, are left out.", "A reflectance is a flat surface's at normal incidence, and the colour is that of its mirror reflection in daylight. They and ε are means over polarisations. The film is free-standing and has that mean ε, and the sunlight is AM1.5G. The sphere is far smaller than the wavelength, and a value for a range is a mean over photon energy.", "The lowest plasmon is taken as the first energy at which ε₁ rises through zero with an ε₂ under 2, or under 5 if that zero is sharp. The strongest peak of energy loss can lie far higher. Over 8 eV ε₁ often grazes zero, so the plasmon can be many eV wide, and another zero could have counted. Its energy hasn't been tested against measurement."], "values": {"unscreened_plasma_energy_of_free_electrons_eV": 3.99, "least_unscreened_plasma_energy_over_polarisations_eV": 3.02, "polarisation_of_plasmon_and_onset": "across c", "lowest_plasmon_eV": 11.64, "interband_onset_eV": null, "reflectance_percent": {"450 nm": 58, "550 nm": 54, "633 nm": 55, "650 nm": 55}, "permittivity_at_633_nm": {"ε1": 1.9, "ε2": 23}, "interband_ε2": {"0.5 eV": 31, "0.75 eV": 28, "1 eV": 25, "1.25 eV": 23, "1.5 eV": 22, "2 eV": 22, "3 eV": 16, "5 eV": 5.3}, "colour_CIELAB": {"L*": 78, "a*": 2, "b*": -3, "C*": 4}, "sunlight_absorbed_by_an_opaque_piece_percent": 44, "daylight_through_a_10_nm_film_percent": 21, "width_of_hyperbolic_range_eV": 0.0, "absorption_of_a_small_sphere_in_water_um2_per_um3": {"400 to 700 nm": 13, "700 to 1350 nm": 5.6}, "mean_interband_ε2_from_800_to_2500_nm": 25}, "structure": {"cell": {"a": 4.546, "c": 11.557}, "sites": [["Ba", "2a", 0, 0, 0], ["Mg", "2c", 0, 0.5, 0.25], ["Ga", "4e", 0, 0, 0.3851], ["Al", "2d", 0, 0.5, 0.75]], "relaxed_in": "r²SCAN", "starting_structure": "a calculated one from the Open Quantum Materials Database"}, "ground_state": {"method": "r²SCAN", "program": "dft", "energy_above_hull_meV_per_atom": 0, "magnetic_order": "none"}, "notes_on_the_results": {"notes": ["The free electrons' plasma energy is 3.99 eV (4.4 across c and 3.0 along c). The plasmon is given for light polarised across c, where the crystal conducts best. That polarisation's ε₁ first rises through zero at 1.04 eV, but with an ε₂ of 16 that is too damped to count as a plasmon. The lowest zero that is sharp, or has little loss, is the plasmon at 11.64 eV.", "Up to 8 eV, the mean ε₂ of the transitions between bands has a local peak of 29 at 0.6 eV. For light polarised across c, the ε₂ of the transitions between bands is already over 1 at 0.3 eV, the lowest energy that is looked at, so no onset is given. A clear window, in which it stays under 1 just above the plasmon, is looked for only where the plasmon lies under 5 eV.", "At 633 nm, by axis, ε is 4.8 + 22i across c and −4.0 + 25i along c. Depending on the polarisation, it reflects 52% across c and 60% along c, a contrast of 8 points.", "The absorption of a small sphere of it in water has no strong, clear peak between 0.5 and 5 eV, but rises to 91 μm² per μm³ by 5 eV. The sphere's plasmon needs ε₁ near −3.5 and a small ε₂.", "From 1.79 eV to 2.55 eV, ε₁ is negative for one polarisation and positive for another, and that is the widest of several such stretches. But to count as hyperbolic it has to be larger in size than ε₂ in both, and no such range is 0.05 eV wide. Within that stretch it comes nearest at 2.00 eV, where ε is 4.4 + 22i across c and −3.9 + 23i along c."]}, "run_times": {"this_property": ["r²SCAN single point with independent-particle optics (5 atoms, 512 k-points, 39 empty bands, k·p interpolation between the k-points): 3.3 min on 4 vCPUs (AMD EPYC)."]}}